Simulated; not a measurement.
{"formula": "V2SnC", "space_group": "R-3m", "property": "magnetocrystalline anisotropy and orbital moments", "method": {"name": "r²SCAN with spin–orbit coupling, in the projected form, by second variation, summed by tetrahedra", "program": "dft", "known_error": "On 20 ferromagnetic metals in our tests, given their measured structures and orders, it had the measured easy direction for 16 and the anisotropy constant within a factor of two for 10, but another order can reverse its sign. r²SCAN has no unique form for spins that can tilt. On 60 random magnets with small cells, in the DFT code but with smearing, older PAW data and coarser k-meshes, the spin–orbit part in its multicollinear form, which we trust less, differed from the projected form's by a median of 21%, and had the other sign for 6. In the projected form, second variation came within 10% of self-consistent runs for 56 of the 58 of those that had both."}, "notes": ["In the calculated order, spins are opposed in all of the V–V pairs at 2.68 Å and in none at 3.10 Å. The real crystal's pattern can be another.", "The anisotropy is for 0 K, and includes the dipolar energy. We haven't tested the orbital moments against measurements.", "The remaining notes are on the crystal's structure and ground state.", "r²SCAN puts grey tin, the reference for Sn, about 0.1 eV per atom too far below white tin, the metal (against the real difference in Mehl et al., arXiv:2010.07168). So a metal's formation energy can be about 0.1 eV too high for each Sn atom, as our fit to measured intermetallics also finds, with a wide scatter. That changes its energy above the hull only where elemental Sn is a competing phase.", "r²SCAN can give a metal moments that are too large, or that the real one lacks, and can choose the wrong order."], "caution": "The crystal's structure or ground state is in some doubt; see the notes after the results.", "values": {"anisotropy_constant_MJ_per_m3": 0.51, "anisotropy_energy_meV_per_magnetic_atom": 0.088, "easy_axis": "c", "direction_is_clear_of_the_k_point_error": true, "orbital_moments_μB": {"spins along c": {"V": -0.008, "Sn": -0.002}, "spins along [110]": {"V": -0.012, "Sn": -0.003}}}, "structure": {"cell": {"a": 3.099, "c": 19.867}, "sites": [["V", "6c", 0, 0, 0.2168], ["Sn", "3a", 0, 0, 0], ["C", "3b", 0, 0, 0.5]], "relaxed_in": "r²SCAN", "starting_structure": "a calculated one from the Alexandria database"}, "ground_state": {"method": "r²SCAN", "program": "dft", "energy_above_hull_meV_per_atom": 58, "magnetic_order": "antiferromagnetic"}, "notes_on_the_results": {"notes": ["Spin–orbit coupling is added to the collinear state by second variation. In r²SCAN the spin moments within atomic spheres are V ±0.79 μB.", "The easiest direction is c. Spins along [110] cost 0.088 meV per magnetic atom more, and along [1 −1 0], the hardest, 0.088. The barrier between the first two is K = 0.51 MJ/m³, to within about 0.02 from the k-points and how they are summed.", "In meV per magnetic atom, the energy along [110] less that along c is made of +0.096 from spin–orbit coupling in second variation with smearing, +0.005 from removing the smearing and −0.014 from the dipolar fields between the atoms (without a sample's shape). Half the change in each element's spin–orbit energy is V +0.043, Sn +0.051, C +0.000. That splits what two elements cause together equally between them, and would add up to the first part if second order were exact.", "Orbital moments are means over a site's atoms, projected on orthogonalised (Löwdin) atomic orbitals, in second variation, and positive where parallel to the atom's spin.", "The dipolar part is summed over the spin density of the run without spin–orbit coupling. It leaves out each atom's field on itself, taking an atom to be all the points that lie nearest to it. With touching spheres as the atoms, it would be −0.012 meV per magnetic atom, in place of −0.014.", "In its projected form, r²SCAN sees the spin density only along the direction that is being tested, so a tilt of the spins away from that direction has no exchange field.", "The finest k-mesh has 3,456 points. The directions' energies are summed on it by tetrahedra, which have no smearing but converge more slowly with the k-mesh. The density, the spin and orbital moments and the elements' shares have a Gaussian smearing of 0.1 eV. The PAW data and the cutoff, of 429 eV, are the defaults of the DFT code.", "The remaining notes are on the crystal's structure and ground state.", "The crystal's relaxation began in space group C2/m with 4 atoms in the primitive cell, and ended within 0.03 Å of the higher symmetry of space group R-3m.", "Another structure of this formula, one built by analogy with a form of Nb₂SnC, in space group P6_3/mmc, lies 13 meV per atom below the crystal."]}, "run_times": {"this_property": ["r²SCAN single point (8 atoms, 432 k-points, spin-polarised): 9 s on 4 vCPUs (Intel Xeon).", "NumPy and SciPy, dipolar sum over the spin density: 1 s on 4 vCPUs (Intel Xeon).", "r²SCAN single point with force-theorem magnetic anisotropy, continued from the converged state (8 atoms, 432 k-points, 3,456-point k-mesh for the non-self-consistent bands, spin-polarised): 2.7 min on 4 vCPUs (Intel Xeon).", "Together these used 12 vCPU-minutes."]}}